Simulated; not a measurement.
{"step": "Al(N(CH3)2)2* + RuCl2(CO)3* → Al(N(CH3)2)2Cl* + RuCl(CO)3*", "face": "RuAl(100)", "about": "Part of a network of reactions for the thermal atomic layer deposition of RuAl on itself. The slab was cut from the crystal at rev-vdW-DF2's lattice (a = 2.993 Å), and is 8.8 Å thick, with its lowest 57% of atoms held and Al outermost. In rev-vdW-DF2 it had the lowest surface energy of 8 endings of 5 low-index faces that aren't polar, each in its smallest cell, at chemical potentials midway between those of the film's equilibria with its two neighbouring solids. In rev-vdW-DF2's tests of this slab with Cl, CO and an adatom, a finer k-mesh than the energies' moved an energy of adsorption by up to 0.02 eV (0.9%), a wider cell (where the site was the same) by 0.02 eV (0.9%), and more held layers by 0.02 eV (1.2%), where the percentages are of those energies' mean size.", "method": "Plane-wave PAW DFT in our DFT code. rev-vdW-DF2 made the structures and vibrations, from starts that learned potentials proposed, and r²SCAN+rVV10, optB88-vdW and RPBE are single points on those structures. optB88-vdW is close kin to rev-vdW-DF2, so their agreement shows little, and RPBE has no dispersion, so it binds large fragments too weakly. A star marks what is adsorbed. Each fragment is alone in its cell on a clean face, where a film that grows is crowded and rough. Energies are electronic, with no zero-point energy unless they say so. The slab is Al72Ru54, with its lowest 72 atoms held, in a cell of 1.61 nm² by 27.5 Å, with a dipole correction. Its k-mesh is 2×2 shifted for structures and 3×3 for energies, which are extrapolated from a Gaussian smearing of 0.2 eV. Each energy had a search for lower electronic states. rev-vdW-DF2's also tested for a magnet, and the other methods have spin only where it found one. Wavenumbers are with the slab held still, so by the reduced mass the stretch of a bond to one of its atoms is too low, by up to about half where that atom is much the lighter. Reactants and products are each at their lowest found, and apart, from runs that aren't among those timed here. For a metal complex that any cycle doses, a whole silane, H2, O2, O3 and N2O, that is only among the forms in which it lands from the gas. Atoms count as bonded within 1.22 times the sum of their covalent radii plus 0.1 Å, and hollows of different stacking aren't told apart.", "search": "The learned potential PET-MAD began 18 scans and 40 guesses with the bonds half made, and refined the lowest, which it also tried at 24 other places. Another learned potential climbed from 32 copies of the lowest tops. DFT tried 3 of the lowest paths, and a lower one may exist. Moves between sites and conformers are taken to be faster than the step. One calculator jumped between all these structures, which is the likely cause of any warning on its trajectory's energy.", "known_errors": ["Against 15 barriers of small molecules on Ru, Rh, Ir and NiAl, derived from measurements (three are those of functionals that match molecular beams, one of them RPBE), the mean absolute error was 0.41 eV (46% of the mean size) in rev-vdW-DF2, 0.50 (55%) in r²SCAN+rVV10, 0.35 (39%) in optB88-vdW and 0.16 (18%) in RPBE. On average rev-vdW-DF2 put the 7 from the gas 0.56 eV (77%) too low, the 5 splittings on the surface 0.29 eV (31%) too low and the 3 recombinations 0.28 eV (22%) too high. In rev-vdW-DF2, 29 differences between them of over 0.2 eV (0.87 on average) were 58% off, and 86% had the right sign. So rev-vdW-DF2 missed our pass mark (0.2 eV and 25%, with differences under 50% off and 85% right in sign). RPBE met it. Trends between faces are barely tested. No measured case had a halogen, a precursor or a large ligand, or was on Mo or a silicide.", "In all 26 whole reactions that were checked against tabulated enthalpies (of metal halides, carbonyls and RuO₄), all four methods put the way from the gaseous precursor to the film too far uphill, by a mean 1.6 to 1.9 eV a molecule (47% to 57% of the mean size). Their spread doesn't show this error, and how it's shared among the steps is unknown.", "A random 162 steps were searched again on PET-MAD alone, about three times as hard and from another seed. In rev-vdW-DF2 its top was over 0.1 eV lower (about 14% of a typical barrier) in 24, and that much higher in 11. Only 10 of the lower ones were converged saddles that lead to the products, and those were at most 0.5 eV lower.", "As a test of the program alone, VASP made r²SCAN+rVV10 single points on the same structures for 1099 steps of smaller fragments without spin. Its barriers differed from our DFT code's by a mean 0.004 eV (0.6% of their mean size), and by at most 0.03."], "outcome": "The top is a saddle that was converged on DFT's forces, with a negative curvature along its mode. DFT relaxations from its two sides gave the structures before and after it. Those could stop at 0.05 eV/Å, so either may be a shelf and no true minimum.", "top_above_the_reactants_eV": {"rev-vdW-DF2": 0.15, "r²SCAN+rVV10": 0.13, "optB88-vdW": 0.13, "RPBE": 0.46, "range": "0.33 eV, 152% of their mean size (0.02 eV without RPBE)"}, "reaction_energy_eV": {"rev-vdW-DF2": -1.32, "r²SCAN+rVV10": -1.47, "optB88-vdW": -1.24, "RPBE": -0.85, "range": "0.62 eV, 51% of their mean size (0.23 eV without RPBE)", "signs": "agree"}, "rates": {"about": "By transition-state theory, at kT/h over the highest in free energy of the top and the two sides, with no tunnelling, diffusion or count of equivalent paths. Where two fragments meet, a constant is per site, and is to be multiplied by both coverages. The adsorbate's atoms vibrate harmonically on a rigid slab, with imaginary modes and those under 50 cm⁻¹ raised to that, which understates the entropy of what is loosely bound.", "°C": [200, 300, 400], "forward": {"rev-vdW-DF2_zero_point_change_to_the_top_eV": -0.01, "rev-vdW-DF2_prefactor_over_the_top_at_300_°C_per_s": "2.7e+12", "log10_rate_constant_per_s": {"rev-vdW-DF2": [10.9, 11.1, 11.4], "r²SCAN+rVV10": [11.1, 11.4, 11.5], "optB88-vdW": [11.1, 11.3, 11.5], "RPBE": [7.6, 8.4, 9.0], "range": [3.5, 3.0, 2.5], "range_without_RPBE": [0.2, 0.3, 0.1]}}, "backward": {"rev-vdW-DF2_zero_point_change_to_the_top_eV": -0.02, "rev-vdW-DF2_prefactor_over_the_top_at_300_°C_per_s": "7.5e+13", "log10_rate_constant_per_s": {"rev-vdW-DF2": [-1.6, 1.1, 3.1], "r²SCAN+rVV10": [-3.0, 0.0, 2.1], "optB88-vdW": [-0.6, 2.0, 3.8], "RPBE": [0.0, 2.5, 4.3], "range": [3.0, 2.5, 2.2], "range_without_RPBE": [2.4, 2.0, 1.7]}}}, "in_rev-vdW-DF2": {"apart": {"Al(N(CH3)2)2*": "Al to 4 Al and 1 Ru; N to 1 Al (×2)", "RuCl2(CO)3*": "Ru to 1 Al; O to 1 Al; Cl to 1 Al (×2)", "Al(N(CH3)2)2Cl*": "Al to 4 Al and 1 Ru; N to 1 Al (×2)", "RuCl(CO)3*": "Ru to 3 Al and 1 Ru; C to 4 Al and 1 Ru; O to 2 Al; Cl to 1 Al"}, "along_the_path": {"before": {"eV_against_the_top_on_the_structures_mesh": -0.25, "parting_Ru20–Cl27_Å": 2.58, "forming_Al1–Cl27_Å": 4.6, "bonded": "Al to 4 Al and 1 Ru; N to 1 Al (×2); Ru to 1 Al; O to 1 Al; Cl to 1 Al (×2)"}, "top": {"eV_against_the_top_on_the_structures_mesh": 0.0, "parting_Ru20–Cl27_Å": 2.63, "forming_Al1–Cl27_Å": 3.5, "bonded": "Al to 4 Al and 1 Ru; N to 1 Al (×2); Ru to 1 Al; O to 1 Al; Cl to 2 Al; Cl to 1 Al"}, "after": {"eV_against_the_top_on_the_structures_mesh": -1.03, "parting_Ru20–Cl27_Å": 3.88, "forming_Al1–Cl27_Å": 2.28, "bonded": "Al to 4 Al and 1 Ru; N to 1 Al (×2); Ru to 1 Al; C to 1 Al; O to 1 Al (×2); Cl to 1 Al (×2)"}}, "at_the_top": {"bonds_to_the_slab_Å": {"Al1–Ru(s)": [2.42], "Al1–Al(s)": [2.63, 2.67, 2.71, 2.85], "N6–Al(s)": [2.14], "N15–Al(s)": [2.14], "Ru20–Al(s)": [2.83], "O24–Al(s)": [2.09], "Cl27–Al(s)": [2.66, 2.79], "Cl28–Al(s)": [2.37]}, "own_bonds_Å": {"Al1–N6": 1.93, "C2–N6": 1.48, "N6–C7": 1.48, "Al1–N15": 1.92, "C11–N15": 1.48, "N15–C16": 1.48, "Ru20–C21": 1.86, "C21–O22": 1.16, "Ru20–C23": 1.82, "C23–O24": 1.21, "Ru20–C25": 1.94, "C25–O26": 1.16, "Ru20–Cl27": 2.63, "Ru20–Cl28": 2.52}, "bader_charge_e": -1.77, "bader_charges_e": {"Al1": 1.99, "C2": 0.29, "N6": -1.5, "C7": 0.3, "C11": 0.29, "N15": -1.5, "C16": 0.3, "Ru20": 0.65, "C21": 0.9, "O22": -1.14, "C23": 0.57, "O24": -1.29, "C25": 0.91, "O26": -1.11, "Cl27": -0.75, "Cl28": -0.72}, "work_function_eV": {"clean": 3.39, "with_it": 3.6}, "d_band_centre_of_the_bonded_atoms_when_clean_eV": -1.23, "largest_move_of_a_slab_atom_Å": 0.4, "wavenumbers_cm-1": "54i 40 49 50 67 73 74 91 99 105 115 116 128 134 137 146 148 169 182 189 191 198 209 211 238 243 244 250 273 283 314 347 378 380 402 407 417 422 452 484 514 519 561 575 585 894 899 1015 1020 1070 1077 1090 1100 1130 1135 1204 1206 1381 1384 1404 1410 1413 1419 1430 1435 1436 1437 1448 1453 1667 1935 1979 2875 2885 2886 2896 2934 2937 2942 2949 2953 3021 3043 3045", "structure_Å": "Al1 0.00 0.00 1.57; C2 1.88 1.65 2.90; H3 1.56 1.62 3.96; H4 2.93 2.01 2.86; H5 1.26 2.39 2.37; N6 1.77 0.31 2.28; C7 2.59 -0.62 3.08; H8 2.20 -0.72 4.11; H9 2.60 -1.62 2.62; H10 3.62 -0.24 3.13; C11 -2.30 -1.02 3.06; H12 -1.91 -1.03 4.09; H13 -3.40 -0.97 3.10; H14 -2.02 -1.96 2.57; N15 -1.77 0.13 2.30; C16 -2.11 1.38 3.01; H17 -3.21 1.51 3.06; H18 -1.73 1.36 4.05; H19 -1.69 2.25 2.50; Ru20 -0.29 -5.67 2.90; C21 1.32 -6.57 3.09; O22 2.29 -7.20 3.24; C23 -1.17 -7.15 2.31; O24 -1.87 -8.12 2.10; C25 -0.47 -5.26 4.79; O26 -0.61 -5.21 5.94; Cl27 0.76 -3.32 2.39; Cl28 -2.46 -4.47 2.43; Ru(s) -0.04 0.06 -0.85; Al(s) -0.04 -2.26 0.07; Al(s) -0.05 2.35 -0.04; Al(s) -2.31 0.11 0.23; Al(s) 2.24 0.16 0.20; Al(s) -0.08 -6.24 0.14; Al(s) -2.17 -8.37 0.05; Al(s) 2.01 -4.11 0.02; Al(s) -2.20 -4.17 0.09"}}, "notes": ["Whatever has over nine atoms other than H is in a wider cell than the rest. Each energy is taken against its own cell's clean slab."], "notes_on_the_results": {"doubts": ["The minimum just before the top, with the reactants side by side, lies 0.10 eV below them apart, so the barrier from there is that much higher."]}, "run_times": ["a search for a fragment's poses with the learned potential PET-MAD (145 atoms): 949 s on 16 vCPUs (AMD EPYC).", "a search for a step's saddles with the learned potential PET-MAD (154 atoms): 5,334 s on 16 vCPUs (Intel Xeon).", "rev-vdW-DF2 search for a saddle and its ends in our DFT code, with the learned potential PET-MAD choosing the steps, 2 runs (154 atoms): 1,581 to 3,010 s each on 16 vCPUs (AMD EPYC).", "rev-vdW-DF2 relaxation of a slab in our DFT code (126 atoms): 84 s on 16 vCPUs (AMD EPYC).", "rev-vdW-DF2 single point on a slab in our DFT code, with a search for lower electronic states, 3 runs (126 to 154 atoms): 52 to 1,761 s each on 16 vCPUs (AMD EPYC, Intel Xeon).", "r²SCAN+rVV10 single point on a slab in our DFT code, with a search for lower electronic states, 2 runs (126 to 154 atoms): 320 to 325 s each on 16 vCPUs (AMD EPYC).", "optB88-vdW single point on a slab in our DFT code, with a search for lower electronic states, 2 runs (126 to 154 atoms): 91 to 100 s each on 16 vCPUs (AMD EPYC).", "RPBE single point on a slab in our DFT code, with a search for lower electronic states, 2 runs (126 to 154 atoms): 63 to 77 s each on 16 vCPUs (AMD EPYC).", "searches for saddles and their ends with a learned potential, and not DFT (154 atoms): 31 s on one shared H100.", "rev-vdW-DF2 force constants of an adsorbate by finite differences in our DFT code, 5 runs (154 atoms): 1,217 to 2,436 s each on 16 vCPUs (AMD EPYC, Intel Xeon)."]}